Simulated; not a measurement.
{"formula": "RbBeScO3", "space_group": "P2_1/m", "property": "relaxed structure and formation energy", "method": {"name": "r²SCAN", "program": "dft", "known_error": "On oxides and halides in our tests, it missed measured formation enthalpies by 0.07 eV per atom and volumes by 1% on average. Its competing phases and elements may have used any of our builds. Put on one zero, their energies agreed within 0.13 meV per atom in nine of ten, but about one magnetic run in fifty ended in another state."}, "notes": ["A learned potential took the relaxation's first steps, and DFT finished it. No distortion of lower symmetry was looked for, except any that an order of spins or orbitals brings, so the crystal may be unstable against one.", "The hull is built from a list of measured and predicted phases of these elements, in the same method. Most of those were relaxed by a learned potential and then loosely by DFT, which in a few left the potential's cell as it was.", "In our tests the cohesive energies of 22 transition metals missed by 0.4 eV per atom on average, and a compound carries its elements' errors in proportion.", "A label such as O1 counts that element's sites, in the structure's order.", "The formation energy is relative to bcc Rb, hcp Be, hcp Sc (ferromagnetic in r²SCAN, unlike the real metal; the moments lower that metal by about 40 meV per Sc atom) and O₂ molecules.", "Our list of phases has no other structure of this formula, so none was compared.", "The gap in r²SCAN is typically 20 to 30% too narrow, by our tests."], "values": {"formation_energy_eV_per_atom": -2.918, "energy_above_hull_meV_per_atom": 31, "cohesive_energy_eV_per_atom": 5.77, "band_gap_eV": 4.82, "gap_is_direct": false, "least_direct_gap_eV": 4.9, "density_g_per_cm3": 3.7, "volume_Å3_per_atom": 14.04, "magnetic_order": "none", "dimensions_of_bonding": 3, "is_polar": false, "nearest_neighbours_Å": {"Be–O": 1.57, "Sc–O": 2.06, "Rb–O": 2.86}, "neighbours": {"Rb": "7 O at 2.86 to 3.02 Å [1 more O at 3.63 Å]", "Be": "4 O (1 at 1.57, 1 at 1.61 and 2 at 1.78 Å) [BeO₄, with angles of 98, 105, 125 and 128°]", "Sc": "6 O at 2.06 to 2.23 Å [ScO₆ octahedron, angles 75 to 101°]", "O1": "3 Be (1 at 1.61 and 2 at 1.78 Å), 1 Sc at 2.23 Å and 2 Rb at 3.02 Å", "O2": "1 Be at 1.57 Å, 2 Sc at 2.12 Å and 3 Rb (1 at 2.94 and 2 at 3.00 Å)", "O3": "3 Sc (1 at 2.06 and 2 at 2.11 Å) and 2 Rb at 2.86 Å"}, "shortest_distances_of_other_pairs_Å": {"Be–Be": 2.23, "Be–Sc": 2.68, "Sc–Sc": 3.08, "Rb–Rb": 3.16, "Rb–Be": 3.24, "Rb–Sc": 3.74}, "lowest_mixture_of_other_formulas": [{"formula": "RbScO2", "space_group": "P6_3/mmc", "share_of_atoms": 0.667, "formation_energy_eV_per_atom": -2.935, "structure_is_from": "the Materials Project"}, {"formula": "BeO", "space_group": "P6_3mc", "share_of_atoms": 0.333, "formation_energy_eV_per_atom": -2.978, "structure_is_from": "the Materials Project"}], "energy_above_that_mixture_meV_per_atom": 31}, "structure": {"cell": {"a": 7.567, "b": 3.162, "c": 7.595, "beta": 112}, "sites": [["Rb", "2e", 0.2385, 0.25, 0.2121], ["Be", "2e", 0.6063, 0.25, 0.0734], ["Sc", "2e", 0.1477, 0.25, 0.6636], ["O", "2e", 0.4543, 0.25, 0.8576], ["O", "2e", 0.8292, 0.25, 0.1425], ["O", "2e", 0.8557, 0.25, 0.5207]], "relaxed_in": "r²SCAN", "before_relaxation": {"source": "a calculated one from the Alexandria database", "space_group": "P2_1/m", "cell": {"a": 7.648, "b": 3.192, "c": 7.667, "beta": 112.16}, "sites": [["Rb", "2e", 0.2393, 0.25, 0.2135], ["Be", "2e", 0.6066, 0.25, 0.0731], ["Sc", "2e", 0.1475, 0.25, 0.6636], ["O", "2e", 0.4544, 0.25, 0.8575], ["O", "2e", 0.8288, 0.25, 0.1426], ["O", "2e", 0.8562, 0.25, 0.5209]]}}, "notes_on_the_results": {"notes": ["Through its 4 O, Be shares edges with 2 Be and 2 Sc, and corners with 2 Be (Be–O–Be 125°) and 1 Sc. Through its 6 O, Sc shares edges with 2 Be and 4 Sc, and a corner with 1 Be. That count leaves out Rb.", "No moments survive from a start with parallel spins.", "The band gap is indirect, from a point near k = (0.01, 0.24, 0.47) to Γ. The least direct gap lies at Γ. Here k is in the reciprocal axes of the conventional cell."]}, "run_times": {"relaxation_and_ground_state": ["The learned potential PET-MAD, first guess at the structure, which DFT may not use (12 atoms): 8 s on 4 vCPUs (AMD EPYC).", "r²SCAN single point, 2 runs (12 atoms): 12 s (63 k-points, spin-polarised) and 18 s (240 k-points) on 4 vCPUs (Intel Xeon).", "r²SCAN relaxation (12 atoms, 63 k-points, 5 steps): 17 s on 4 vCPUs (Intel Xeon).", "r²SCAN single point with band energies (12 atoms, 63 k-points, bands at 133 k-points): 5 s on 16 vCPUs (Intel Xeon).", "r²SCAN single point with band energies, 2 runs (12 atoms, 63 k-points): 9 s (bands at 17 k-points) and 11 s (bands at 23 k-points) on 4 vCPUs (Intel Xeon).", "Together these used 6.3 vCPU-minutes."]}}